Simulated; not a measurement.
{"formula": "YNi6Si4", "space_group": "P-6m2", "property": "Bader charges", "method": {"name": "r²SCAN, with Bader's analysis of the density", "program": "our DFT code", "known_error": "In our tests on over 100 crystals, our DFT code's and VASP's mean charges of an element differed by 0.01 e in the median, and by about 0.3 e at most, in perchlorates, where our DFT code's match a calculation with all the electrons."}, "notes": ["Sites are numbered by element in the order of the structure's list, and are given only where an element's atoms differ by 0.05 e or more.", "A Bader charge is not an oxidation state: in a salt it's usually smaller, and in an alloy it also counts how the atoms share the space.", "Our own script averages the atoms' charges, and gives any maximum of the density on a bond between two like atoms of a non-metal or metalloid to those atoms.", "Electrons between the atoms, as in an electride, count as an atom's unless the density has a maximum there."], "structure": {"cell": {"a": 6.552, "c": 3.681}, "sites": [["Y", "1a", 0, 0, 0], ["Ni", "3j", 0.5352, 0.4648, 0], ["Ni", "3k", 0.2049, 0.7951, 0.5], ["Si", "1c", "1/3", "2/3", 0], ["Si", "3k", 0.8028, 0.1972, 0.5]], "relaxed_in": "r²SCAN", "starting_structure": "a calculated one from the Alexandria database"}, "values": {"mean_charges_e": {"Y": 1.71, "Ni": -0.39, "Si": 0.16}, "charges_of_unlike_sites_e": {"Ni1": -0.34, "Ni2": -0.45, "Si1": 0.36, "Si2": 0.1}, "mean_basin_volumes_Å3": {"Y": 13.6, "Ni": 12.2, "Si": 12.5}}, "ground_state": {"method": "r²SCAN", "program": "our DFT code", "energy_above_hull_meV_per_atom": 4, "magnetic_order": "none"}, "run_times": {"this_property": ["Our DFT code, r²SCAN single point with Bader charges (11 atoms, 896 k-points): 74 s on 4 vCPUs (AMD EPYC)."]}}